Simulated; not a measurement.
{"formula": "Gd8Sn3O8", "space_group": "C2/m", "property": "surface energy and work function", "of": {"face": "(1 0 0)", "termination": "half a plane of Sn, with O at 0.38 Å beneath it as cut"}, "method": {"name": "r²SCAN on a slab", "program": "dft", "known_error": "In our r²SCAN tests on four faces of Fe and Ni, work functions were 0.25 to 1.0 eV too low, and Fe's mean surface energy matched measurement; other magnets' are untested."}, "notes": ["The slab was started in the crystal's magnetic order, and no other was tried at the face.", "The surface stress is rough: in our test on one face of a metal, it went from 0.8 to 1.9 N/m with the mesh and the thickness.", "The moments are sizes, for each element's outermost atoms, however deep those lie. Each is within a sphere whose radius is about 0.4 of its atom's shortest bond, so a change in that bond at the face changes the value by that alone.", "The cut leaves half of one plane on each side, and a face that ends in a whole plane can have very different values.", "The cut breaks 14.0 Gd–Sn (3.39 to 3.56 Å), 3.5 Gd–O (2.28 Å) and 1.8 Sn–Sn (3.61 Å) bonds per nm², for the two new faces together.", "The slab is bare and stoichiometric. A learned potential (PET-OMat, with Tb for Gd) chose its cut and starting positions, from which r²SCAN relaxed it, with its middle held. A reconstruction may have been missed, and no other thickness was tried.", "The values leave out spin–orbit coupling.", "The remaining notes are on the crystal's structure and ground state.", "Without a U, r²SCAN can turn an insulating oxide or halide with moments into a metal.", "r²SCAN can choose the wrong magnetic order in a metal."], "caution": "The crystal's structure or ground state is in some doubt; see the notes after the results.", "values": {"surface_energy_J_per_m2": 0.98, "work_function_eV": 3.28, "tensile_surface_stress_averaged_over_directions_N_per_m": 0.1, "outer_atoms_move_out_from_slab_middle_A": {"Sn": -0.05}, "moment_within_spheres_of_topmost_atoms_μB": {"Gd": 6.83}, "their_moment_within_spheres_in_the_crystal_μB": {"Gd": 6.83}}, "structure": {"cell": {"a": 14.07, "b": 3.809, "c": 14.999, "beta": 111.19}, "sites": [["Gd", "4i", 0.1214, 0, 0.6476], ["Gd", "4i", 0.2815, 0, 0.9137], ["Gd", "4i", 0.3556, 0, 0.5762], ["Gd", "4i", 0.4483, 0, 0.1782], ["Sn", "2a", 0, 0, 0], ["Sn", "4i", 0.1619, 0, 0.2499], ["O", "4i", 0.1213, 0, 0.7939], ["O", "4i", 0.1685, 0, 0.5118], ["O", "4i", 0.2946, 0, 0.0677], ["O", "4i", 0.471, 0, 0.3672]], "relaxed_in": "r²SCAN", "starting_structure": "a guess, made by putting other elements into another crystal's structure, and relaxing or resizing it with learned potentials", "slab": {"atoms": 76, "thickness_A": 13.1, "surface_cell": {"a": 3.81, "b": 30.0, "gamma": 90.0}}}, "ground_state": {"method": "r²SCAN", "program": "dft", "energy_above_hull_meV_per_atom": 0, "magnetic_order": "antiferromagnetic", "kind_of_order_is_decided_in_this_method": false}, "notes_on_the_results": {"notes": ["Another cut of this face gives 0.98 J/m², as the mean of its two sides.", "The remaining notes are on the crystal's structure and ground state.", "The magnetic order is undecided, since the lowest states are too close to rank with confidence."]}, "run_times": {"this_property": ["The learned potential PET-OMat, first guess at the structure, which DFT may not use (19 atoms): 9 s on 4 vCPUs (AMD EPYC).", "The learned potential PET-OMat, screening and relaxations of candidate slabs, 3 runs (at most 96 atoms): from 56 s (1 face) to 6.2 min (16 faces) on 16 vCPUs (AMD EPYC), summing to 10 min.", "r²SCAN relaxation in a fixed cell, 2 runs (76 atoms, 20 k-points, spin-polarised, cell with vacuum): 11 min (7 steps) and 17 min (9 steps) on 32 vCPUs (AMD EPYC).", "r²SCAN relaxation in a fixed cell, 2 runs (38 atoms, 30 k-points, spin-polarised, cell with vacuum, 6 steps): 3.9 to 6.2 min each on 16 vCPUs (AMD EPYC).", "r²SCAN single point, 4 runs (spin-polarised): from 4.0 min (38 atoms, 300 k-points) to 16 min (76 atoms, 30 k-points, cell with vacuum) on 32 vCPUs (AMD EPYC), summing to 34 min.", "r²SCAN single point, 4 runs (spin-polarised): from 4.1 min to 8.0 min (both of those: 38 atoms, 60 k-points, cell with vacuum) on 16 vCPUs (AMD EPYC), summing to 22 min.", "Together these used 44 vCPU-hours.", "These runs were for 4 cuts of its faces together."]}}